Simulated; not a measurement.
{"formula": "TlCoHfS3", "space_group": "P2_1/m", "property": "electric field gradients and quadrupole couplings", "method": {"name": "r²SCAN", "program": "dft", "known_error": "In our tests on 74 crystals, none a known magnet or with a U, 83 quadrupole couplings lay typically 10% from the measured ones, but small ones can be far off, and in four salts with nearly degenerate d orbitals Fe's Mössbauer splittings were mostly 1.6 to 3 times too large."}, "notes": ["The gradients are for atoms at rest. Vzz is the tensor's principal value of largest size. A coupling is the size of eQVzz/h, for the isotope's tabulated quadrupole moment Q (Stone, IAEA, INDC(NDS)-0833, 2021). A site's number counts its element's sites in the structure's order.", "Spin–orbit coupling is left out, which can move the gradients at and beside Tl and Hf. In our tests it moved some heavy elements' by next to nothing, and Bi's in Bi₂Se₃ by over half.", "We haven't compared a gradient at Tl with measurement, so the known error doesn't cover it.", "The gradients are those of the magnetic state, whose order, uneven filling of the orbitals or slight distortion can give a site a gradient or an asymmetry that the structure's symmetry forbids. Where it makes a site's atoms differ, the largest is given. An NQR line leaves out the hyperfine field of that order, which would split it.", "The remaining notes are on the crystal's structure and ground state.", "r²SCAN's large moments can open a gap in a chalcogenide or pnictide of Fe, Co or Ni that is really a metal, as FeSe is, though a real gap may also be over twice as wide.", "r²SCAN can choose the wrong magnetic order, or give one to a crystal that really has none.", "r²SCAN puts the magnetic metals Cr, Fe and Co too low in energy beside many of their compounds, so this crystal's energy above the hull may be too high."], "caution": "Some of these results are doubtful; see the notes after them.", "structure": {"cell": {"a": 8.492, "b": 3.664, "c": 9.295, "beta": 112.36}, "sites": [["Tl", "2e", 0.2329, 0.25, 0.2512], ["Co", "2e", 0.0768, 0.25, 0.6078], ["Hf", "2e", 0.6905, 0.25, 0.1632], ["S", "2e", 0.1146, 0.25, 0.8646], ["S", "2e", 0.5325, 0.25, 0.8581], ["S", "2e", 0.7861, 0.25, 0.4511]], "relaxed_in": "r²SCAN", "starting_structure": "a calculated one from the Alexandria database"}, "values": {"sites": {"Tl": {"Vzz_1e21_V_per_m2": -6.3, "asymmetry": 1.0}, "Co": {"Vzz_1e21_V_per_m2": 2.04, "asymmetry": 0.38, "Vzz_axis": "towards a neighbouring S", "isotope": "59Co", "quadrupole_coupling_size_MHz": 20.7, "highest_NQR_line_MHz": 4.37}, "Hf": {"Vzz_1e21_V_per_m2": -4.76, "asymmetry": 0.66, "isotope": "177Hf", "quadrupole_coupling_size_MHz": 388, "highest_NQR_line_MHz": 79.4}, "S1": {"Vzz_1e21_V_per_m2": 4.08, "asymmetry": 0.06, "isotope": "33S", "quadrupole_coupling_size_MHz": 6.85, "highest_NQR_line_MHz": 3.43}, "S2": {"Vzz_1e21_V_per_m2": -1.56, "asymmetry": 0.64, "isotope": "33S", "quadrupole_coupling_size_MHz": 2.61, "highest_NQR_line_MHz": 1.39}, "S3": {"Vzz_1e21_V_per_m2": -2.78, "asymmetry": 0.61, "isotope": "33S", "quadrupole_coupling_size_MHz": 4.66, "highest_NQR_line_MHz": 2.47}}}, "ground_state": {"method": "r²SCAN", "program": "dft", "energy_above_hull_meV_per_atom": 4, "magnetic_order": "antiferromagnetic"}, "notes_on_the_results": {"notes": ["By Löwdin's projections, Co's d orbitals hold 7.73 electrons, and dxy + dx²−y² − (dxz + dyz)/2 − dz² is +0.10, with z along the axis of Vzz. These counts move charge from anions to cations, so they compare only between sites with like neighbours, and to about 0.03 electron. A positive imbalance makes Vzz more positive, but uneven p orbitals, which aren't counted, often outweigh it.", "Where the asymmetry is near 1, Vzz's sign and axis say little.", "The remaining notes are on the crystal's structure and ground state.", "Against the structure on which the magnetic orders were first compared, the lowest one's relaxation strains the crystal by up to 1.4% and shifts atoms by up to 0.10 Å."]}, "run_times": {"this_property": ["r²SCAN single point with electric field gradients (24 atoms, 72 k-points, spin-polarised): 51 s on 16 vCPUs (AMD EPYC).", "r²SCAN single point (24 atoms, 72 k-points, spin-polarised): 2.1 min on 16 vCPUs (Intel Xeon).", "Together these used 47 vCPU-minutes."]}}